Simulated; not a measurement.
{"material": "amorphous SiO₂/largely crystalline HfO₂ with an oxide layer of 50% Li and 50% Sn, at 3.6×10¹⁴ cations/cm²", "family": "thinner and thicker dipole layers between amorphous silica and largely crystalline hafnia", "design": {"dopant": "Sn", "codopant": "Li", "share": 50, "cations": 4}, "added_cations_1e14_per_cm2": {"Li": 1.81, "Sn": 1.81}, "method": "Learned potentials made this structure. NEP89 quenched the two films, and PET-MAD relaxed them, and then, with every mass set to 25 u, melted the middle of the stack at 5000 K, held it at 3200 K for 4.5 ps, cooled it to 1400 K in 9 ps and then to 100 K, and relaxed it. r²SCAN at 500 eV (PAW, Γ point, dipole correction) then relaxed it for up to 12 steps, towards 0.12 eV/Å. Atoms tagged 0 stayed where the potentials put them, and those tagged 2 moved as one body. The undoped stacks' and crystalline oxides' values were calculated beforehand in the DFT code, with the same PAW files. A threshold shift is the vacuum step of a blank, which is the same stack with a layer of HfO₂, less this stack's. The blank's layer has as many cations as this one. What HSE06 adds to the blank is taken from a blank with eight. No cell was tested for whether bonds still join the silica to the hafnia.", "check_against_measurements": "At this dose the method failed its check. With La, Al and Y, mean shifts from the blank were 0.165 V off, where predicting no shift gives 0.166, though the three came out in the measured order. From the stack with no layer, which wasn't the check's zero, they were 0.05 V off. The measured values were interpolated or scaled from other doses, and the other elements and quantities are unchecked at this one. No measured shift was compared for Li. No measured shift was compared for Sn.", "limits": "There is no silicon channel, gate metal or fixed charge, and the layer was put at the interface by hand. The potentials have no explicit long-range electrostatics. PET-MAD's energies favour large dipoles more than r²SCAN's do, so it probably exaggerates differences between layers. The slab's free faces can set its gap. The melt's height is fixed by an assumed volume for each oxide, which the added thickness mostly repeats.", "note": "This is one small glass. Its step scatters from glass to glass by 0.6 to 1.2 V, depending on the layer, so only the mean of many is a prediction. A state's shares are as the DFT code divides it among the atoms, and another division would give other shares.", "zero_of_the_shifts": "The blank only adds HfO₂ to HfO₂, which should shift nothing, yet its vacuum step lies 0.21 ± 0.05 V from that of the stack with no layer, for an unknown cause. So the zero of these shifts is unsure by about that much, and those from the blank were mostly more negative than the measured ones.", "threshold_shift_of_all_cells_V": {"mean": -0.306, "standard_error": 0.077, "cells": 124, "mean_from_the_stack_with_no_layer": -0.094}, "r2SCAN": {"vacuum_step_hafnia_less_silica_eV": -0.863, "slab_gap_eV": 1.541, "highest_filled_state_shares": {"O": 0.95, "Si": 0.0, "Hf": 0.04, "Li": 0.0, "Sn": 0.0}, "lowest_empty_state_shares": {"O": 0.52, "Si": 0.0, "Hf": 0.08, "Li": 0.0, "Sn": 0.4}, "threshold_shift_V": -0.124, "largest_force_left_eV_per_angstrom": 0.394, "dopants": {"Li": {"effective_coordination_number": 3.74, "oxygen_bond_angstrom": 2.031, "share_of_its_oxygens_on_Si": 0.88, "share_of_its_oxygens_on_Hf": 0.5}, "Sn": {"effective_coordination_number": 4.79, "oxygen_bond_angstrom": 2.02, "share_of_its_oxygens_on_Si": 0.2, "share_of_its_oxygens_on_Hf": 0.8}}, "Si_O_Si_bridges": 41, "oxygens_on_one_Si": 14, "O_O_bonds": 0}, "structure_from_the_learned_potentials": {"cell_angstrom": [10.5, 10.5, 27.0], "elements": "O O Si O O O O O O Si Si O Si Si Si O O O Si O O O Si O O O Si Si O O Si O O O Si O Si O O Si O O O O O Si O Si O Si Si O O Si Si Si O O O O O Si O O O O Si Si O O O O Hf Hf O Hf O O Hf O Hf O O Hf Hf O Hf O Hf O O O O O O Hf O O O O O Hf O Hf O O Hf Hf O O Hf O O O O O O O O O Hf O O O O Hf O O Hf Hf Hf O O Hf O Hf Hf O O O O O Hf O O O Li Sn O Sn Li O O", "tags": "100001000111110101000100000111101001000111011101100111001001000100101010111212121111222121222211111122111121212122212122121122121111222222221122111111111", "positions_angstrom": [[5.265, 4.492, 10.054], [2.27, 1.735, 8.314], [4.449, 5.534, 6.116], [8.019, 7.15, 5.124], [8.524, 3.012, 6.348], [0.513, 4.269, 10.404], [5.318, 6.712, 5.375], [0.569, 9.319, 8.564], [6.514, 10.289, 7.614], [2.917, 0.758, 9.52], [0.143, 7.509, 11.829], [5.947, 8.889, 9.784], [1.211, 10.321, 12.045], [7.881, 5.99, 11.74], [6.81, 8.898, 8.431], [0.608, 1.003, 12.989], [5.598, 1.404, 5.751], [8.358, 9.052, 9.084], [6.651, 0.181, 6.016], [6.735, 7.722, 7.321], [9.37, 0.597, 7.767], [8.671, 2.887, 13.394], [8.494, 4.187, 7.461], [1.124, 5.967, 8.239], [9.398, 8.479, 6.815], [2.342, 7.92, 7.093], [1.857, 1.486, 6.726], [9.488, 3.765, 10.132], [4.306, 1.267, 10.203], [1.56, 5.451, 16.023], [8.031, 2.038, 12.162], [7.057, 4.287, 8.161], [3.891, 3.285, 11.758], [2.818, 5.676, 6.022], [5.484, 4.293, 8.506], [2.093, 3.045, 14.588], [4.62, 2.615, 6.249], [8.17, 0.663, 5.579], [8.886, 5.684, 7.045], [6.014, 8.272, 11.336], [9.162, 6.927, 12.2], [2.795, 5.381, 10.266], [1.88, 10.378, 6.494], [4.505, 8.333, 11.866], [8.959, 2.403, 10.824], [1.25, 5.601, 9.821], [4.791, 5.529, 7.712], [1.725, 4.648, 14.585], [0.076, 9.164, 11.579], [1.972, 9.331, 7.728], [1.638, 6.504, 6.773], [8.476, 4.925, 10.655], [1.37, 7.011, 12.73], [4.042, 4.75, 11.084], [9.27, 1.555, 6.444], [6.573, 7.714, 5.702], [0.509, 6.917, 10.365], [0.367, 1.914, 6.167], [4.869, 4.063, 5.516], [6.428, 2.231, 11.732], [4.868, 2.918, 7.85], [9.285, 6.987, 6.162], [3.149, 9.836, 8.719], [6.75, 6.846, 10.966], [9.59, 3.572, 8.489], [6.321, 9.27, 5.229], [4.81, 1.914, 11.642], [9.541, 9.507, 8.071], [1.842, 0.506, 10.711], [3.066, 2.214, 5.929], [4.456, 5.755, 12.262], [0.346, 6.641, 5.771], [3.376, 6.683, 16.302], [8.299, 4.764, 17.492], [9.945, 0.935, 18.242], [3.132, 0.744, 20.339], [7.209, 8.625, 15.609], [8.382, 9.836, 19.86], [4.947, 10.147, 17.595], [6.631, 7.43, 21.874], [10.444, 2.373, 14.324], [10.074, 5.525, 18.183], [7.689, 5.608, 15.748], [8.356, 1.517, 17.061], [10.132, 5.991, 20.35], [3.128, 4.617, 21.824], [8.386, 3.327, 21.447], [10.403, 0.98, 15.735], [4.884, 8.578, 21.444], [2.33, 0.562, 15.506], [1.384, 7.108, 20.058], [4.881, 1.862, 20.054], [4.883, 7.11, 20.056], [3.13, 9.868, 21.807], [7.038, 8.924, 12.408], [1.041, 9.542, 15.003], [9.788, 9.026, 14.237], [2.21, 9.484, 13.015], [6.663, 0.538, 18.159], [3.239, 0.508, 18.225], [10.131, 7.43, 21.873], [3.132, 5.991, 20.35], [3.065, 5.527, 14.218], [1.308, 4.567, 17.814], [4.979, 3.312, 14.598], [4.936, 0.699, 15.959], [6.631, 5.994, 20.347], [3.81, 1.666, 14.677], [10.136, 2.177, 21.867], [2.548, 8.056, 15.084], [8.382, 8.581, 21.445], [7.047, 3.172, 17.664], [8.387, 4.586, 19.867], [1.386, 1.861, 20.048], [1.378, 9.833, 19.86], [9.302, 3.283, 16.42], [6.634, 9.873, 21.816], [1.678, 2.755, 17.395], [4.888, 9.834, 19.861], [10.137, 4.62, 21.825], [1.308, 0.705, 17.413], [3.132, 2.174, 21.874], [6.851, 6.133, 18.166], [0.989, 9.286, 16.912], [4.878, 4.584, 19.868], [4.882, 3.327, 21.449], [7.779, 0.809, 15.364], [6.633, 4.62, 21.818], [3.253, 7.556, 13.214], [6.402, 7.06, 16.367], [5.354, 5.133, 14.049], [4.696, 8.125, 17.148], [8.381, 7.11, 20.056], [10.134, 0.742, 20.341], [6.632, 2.18, 21.87], [1.382, 8.577, 21.445], [6.632, 0.744, 20.342], [3.135, 7.428, 21.876], [10.132, 9.871, 21.815], [8.384, 1.861, 20.054], [0.229, 4.471, 14.001], [2.932, 5.828, 18.146], [1.385, 3.326, 21.446], [1.382, 4.582, 19.865], [7.17, 5.308, 13.037], [4.97, 5.366, 16.281], [8.712, 4.818, 14.253], [4.989, 3.568, 17.679], [4.991, 7.102, 14.61], [7.948, 9.743, 14.135], [8.603, 9.603, 11.286], [8.321, 0.498, 12.503], [4.354, 1.016, 12.89]]}, "structure_after_r2SCAN": {"cell_angstrom": [10.5, 10.5, 27.0], "elements": "O O Si O O O O O O Si Si O Si Si Si O O O Si O O O Si O O O Si Si O O Si O O O Si O Si O O Si O O O O O Si O Si O Si Si O O Si Si Si O O O O O Si O O O O Si Si O O O O Hf Hf O Hf O O Hf O Hf O O Hf Hf O Hf O Hf O O O O O O Hf O O O O O Hf O Hf O O Hf Hf O O Hf O O O O O O O O O Hf O O O O Hf O O Hf Hf Hf O O Hf O Hf Hf O O O O O Hf O O O Li Sn O Sn Li O O", "tags": "100001000111110101000100000111101001000111011101100111001001000100101010111212121111222121222211111122111121212122212122121122121111222222221122111111111", "positions_angstrom": [[5.211, 4.501, 10.049], [2.27, 1.735, 8.314], [4.449, 5.534, 6.116], [8.019, 7.15, 5.124], [8.524, 3.012, 6.348], [0.451, 4.308, 10.435], [5.318, 6.712, 5.375], [0.569, 9.319, 8.564], [6.514, 10.289, 7.614], [2.916, 0.76, 9.487], [0.005, 7.566, 11.723], [5.926, 8.919, 9.769], [1.114, 10.338, 11.903], [7.802, 6.025, 11.694], [6.81, 8.898, 8.431], [0.523, 1.023, 12.846], [5.598, 1.404, 5.751], [8.354, 9.053, 9.09], [6.651, 0.181, 6.016], [6.735, 7.722, 7.321], [9.37, 0.597, 7.767], [8.59, 2.92, 13.368], [8.494, 4.187, 7.461], [1.124, 5.967, 8.239], [9.398, 8.479, 6.815], [2.342, 7.92, 7.093], [1.857, 1.486, 6.726], [9.435, 3.803, 10.116], [4.3, 1.242, 10.185], [1.424, 5.535, 16.045], [7.938, 2.098, 12.121], [7.057, 4.287, 8.161], [3.765, 3.259, 11.672], [2.818, 5.676, 6.022], [5.484, 4.293, 8.506], [1.999, 3.167, 14.498], [4.62, 2.615, 6.249], [8.17, 0.663, 5.579], [8.886, 5.684, 7.045], [5.92, 8.294, 11.306], [9.036, 7.013, 12.139], [2.719, 5.442, 10.3], [1.88, 10.378, 6.494], [4.386, 8.305, 11.768], [8.887, 2.45, 10.806], [1.184, 5.631, 9.815], [4.791, 5.529, 7.712], [1.56, 4.747, 14.573], [-0.042, 9.215, 11.46], [1.972, 9.331, 7.728], [1.638, 6.504, 6.773], [8.411, 4.966, 10.619], [1.226, 7.066, 12.631], [3.963, 4.738, 11.047], [9.27, 1.555, 6.444], [6.573, 7.714, 5.702], [0.37, 6.938, 10.285], [0.367, 1.914, 6.167], [4.869, 4.063, 5.516], [6.342, 2.3, 11.707], [4.868, 2.918, 7.85], [9.285, 6.987, 6.162], [3.149, 9.836, 8.719], [6.639, 6.857, 10.958], [9.59, 3.572, 8.489], [6.321, 9.27, 5.229], [4.738, 1.923, 11.612], [9.541, 9.507, 8.071], [1.788, 0.543, 10.63], [3.066, 2.214, 5.929], [4.381, 5.709, 12.26], [0.346, 6.641, 5.771], [3.162, 6.798, 16.131], [8.064, 4.837, 17.551], [9.678, 0.948, 18.17], [2.87, 0.799, 20.337], [7.061, 8.747, 15.52], [8.12, 9.891, 19.858], [4.65, 10.235, 17.598], [6.369, 7.486, 21.872], [10.436, 2.395, 14.144], [9.847, 5.607, 18.159], [7.474, 5.735, 15.82], [7.987, 1.519, 17.148], [9.87, 6.047, 20.348], [2.866, 4.673, 21.822], [8.123, 3.382, 21.445], [10.316, 1.107, 15.581], [4.621, 8.634, 21.442], [2.198, 0.67, 15.406], [1.121, 7.163, 20.056], [4.619, 1.917, 20.052], [4.62, 7.165, 20.054], [2.868, 9.923, 21.805], [6.889, 8.959, 12.419], [0.918, 9.671, 14.873], [9.66, 9.115, 14.151], [2.102, 9.516, 12.89], [6.381, 0.591, 18.17], [2.962, 0.598, 18.198], [9.868, 7.485, 21.871], [2.87, 6.046, 20.348], [2.858, 5.671, 14.18], [1.082, 4.61, 17.816], [4.911, 3.345, 14.418], [4.773, 0.761, 15.961], [6.369, 6.049, 20.346], [3.73, 1.721, 14.624], [9.874, 2.232, 21.865], [2.424, 8.169, 14.963], [8.12, 8.637, 21.443], [6.502, 3.351, 17.688], [8.125, 4.641, 19.866], [1.124, 1.917, 20.046], [1.116, 9.888, 19.858], [8.9, 3.297, 16.696], [6.372, 9.929, 21.814], [1.424, 2.846, 17.319], [4.626, 9.89, 19.859], [9.875, 4.675, 21.823], [1.043, 0.772, 17.346], [2.87, 2.229, 21.872], [6.314, 6.055, 18.164], [0.839, 9.37, 16.784], [4.616, 4.639, 19.866], [4.62, 3.382, 21.447], [7.647, 0.847, 15.394], [6.371, 4.676, 21.816], [3.076, 7.614, 13.078], [6.188, 7.256, 16.214], [5.312, 5.149, 13.967], [4.472, 8.184, 17.086], [8.119, 7.166, 20.054], [9.872, 0.798, 20.339], [6.37, 2.235, 21.868], [1.12, 8.632, 21.443], [6.37, 0.8, 20.34], [2.873, 7.483, 21.874], [9.87, 9.927, 21.814], [8.121, 1.916, 20.052], [0.043, 4.556, 14.073], [3.0, 5.573, 18.096], [1.123, 3.381, 21.444], [1.12, 4.637, 19.863], [7.134, 5.336, 13.018], [4.686, 5.357, 16.109], [8.584, 4.83, 14.256], [4.935, 4.521, 17.881], [4.861, 7.143, 14.601], [7.852, 9.862, 14.066], [8.466, 9.653, 11.188], [8.206, 0.551, 12.443], [4.289, 1.022, 12.867]]}, "run_times": ["melt and quench of 2 cells with the learned potential PET-MAD, 64 runs (153 atoms): 2,410 to 6,810 s each on 4 vCPUs (AMD EPYC, Intel Xeon).", "r²SCAN relaxation, 128 runs (153 atoms): 100 to 807 s each on 16 vCPUs (AMD EPYC, Intel Xeon).", "HSE06 single point, 4 runs (153 atoms): 536 to 932 s each on 16 vCPUs (AMD EPYC, Intel Xeon)."]}